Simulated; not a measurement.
{"formula": "La3P2S", "space_group": "Immm", "property": "plasma frequency and Fermi velocity", "method": {"name": "r²SCAN+rVV10", "program": "The DFT code and BoltzTraP2 26.3.1", "known_error": "In our tests on 28 metals, its plasma frequencies missed the measured ones by 13% in the median and were mostly too high, most of all in the magnets Fe and FeSn, at 1.7 and 2.6 times the measured."}, "notes": ["BoltzTraP2 interpolated the bands from 221 irreducible k-points. The sums over the Fermi surface are at 300 K, without spin–orbit coupling. The plasma frequency is Drude's, unscreened. All electrons are taken to have one mean free path λ, which isn't calculated. Correlations that make electrons heavier are left out."], "values": {"plasma_frequency_eV": 3.73, "rms_fermi_velocity_1e5_m_per_s": 7.11, "resistivity_times_mean_free_path_1e-16_ohm_m2": 25.5, "lowest_plasma_frequency_eV": 3.38, "highest_plasma_frequency_eV": 3.93, "resistivity_times_mean_free_path_along_best_axis_1e-16_ohm_m2": 23.3, "resistivity_times_mean_free_path_along_worst_axis_1e-16_ohm_m2": 30.1}, "structure": {"cell": {"a": 4.236, "b": 5.984, "c": 12.703}, "sites": [["La", "2a", 0, 0, 0], ["La", "4i", 0, 0, 0.3305], ["P", "4j", 0.5, 0, 0.1662], ["S", "2d", 0.5, 0, 0.5]], "relaxed_in": "r²SCAN+rVV10", "starting_structure": "a calculated one from the Alexandria database"}, "ground_state": {"method": "r²SCAN+rVV10", "program": "dft", "energy_above_hull_meV_per_atom": 0, "magnetic_order": "none"}, "notes_on_the_results": {"notes": ["The plasma frequency is 3.93 eV along b, 3.85 along c and 3.38 along a, with a root mean square of 3.73. On their own k-mesh, these sums have 0.28 states per eV and atom at the Fermi level.", "The resistivity times λ is 23.3 × 10⁻¹⁶ Ω m² along b, 24.2 along c and 30.1 along a, with a harmonic mean of 25.5."]}, "run_times": {"this_property": ["r²SCAN+rVV10 single point with band energies (6 atoms, 243 k-points, bands at 93 k-points): 20 s on 4 vCPUs (AMD EPYC).", "r²SCAN+rVV10 single point with band energies, 2 runs (6 atoms, 243 k-points): 10 s (bands at 221 k-points) and 14 s (bands at 320 k-points) on 16 vCPUs (AMD EPYC).", "BoltzTraP2, band interpolation and Boltzmann transport, 2 runs (6 atoms, 3 bands): 6 s (93 irreducible k-points) and 6 s (221 irreducible k-points) on 4 vCPUs (AMD EPYC).", "Together these used 8.5 vCPU-minutes."]}}